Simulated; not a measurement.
{"formula": "Rb2CrO4", "space_group": "Pnma", "property": "Seebeck coefficient against doping and temperature", "of": {"carriers": "electrons"}, "method": {"name": "Boltzmann equation at a constant relaxation time, on HSE06's bands with spin–orbit coupling, as our own script fitted them to its levels and r²SCAN's", "program": "The DFT code and BoltzTraP2 26.3.1", "known_error": "In our only tests with gaps over 1 eV in r²SCAN, on three oxides and TiCoSb, whose gaps reach 2.2 eV, it fell short of all 14 measured coefficients, typically by a third. Our checks add no k-points between the lines that a note describes, so a value can occasionally be off by several times what they show, above all where many bands cross near an edge, as in a supercell."}, "notes": ["Each mass is that of one parabolic band with as many electrons and the same conductivity or Seebeck coefficient.", "The values without an axis are for grains of all orientations side by side.", "While one sign of carrier conducts, the coefficient depends on how the relaxation time changes with energy, and not on its length. The second set of values has scattering in proportion to the density of states, which in doped crystals missed measurements by more, nearly always falling short, and sometimes had the wrong sign.", "Doping only moves the Fermi level in the static crystal's bands, which is crude at 10²¹ per cm³. Phonon drag and polarons are left out, and whether the crystal can be so doped or so heated isn't calculated.", "The remaining notes are on the crystal's structure and ground state.", "In a chromate or an alkali metal's vanadate, the gap in r²SCAN can be too wide, as four were by 15 to 23% in our tests."], "caution": "Some of these results are doubtful; see the notes after them.", "structure": {"cell": {"a": 8.007, "b": 6.042, "c": 10.714}, "sites": [["Rb", "4c", 0.0161, 0.25, 0.1964], ["Rb", "4c", 0.3327, 0.25, 0.9106], ["Cr", "4c", 0.2666, 0.25, 0.5786], ["O", "4c", 0.2053, 0.25, 0.4319], ["O", "4c", 0.471, 0.25, 0.5863], ["O", "8d", 0.1928, 0.0279, 0.6476]], "relaxed_in": "r²SCAN", "starting_structure": "a measured one from the Crystallography Open Database"}, "values": {"net_doping_per_cm3": [1e+18, 1e+19, 1e+20, 1e+21], "seebeck_coefficient_microvolt_per_K": {"300 K": [-738, -540, -344, -157], "600 K": [-802, -604, -405, -207], "900 K": [-832, -634, -436, -236]}, "seebeck_coefficient_with_scattering_by_density_of_states_microvolt_per_K": {"300 K": [-654, -456, -262, -95], "600 K": [-753, -555, -357, -163], "900 K": [-798, -600, -401, -203]}, "seebeck_coefficient_by_axis_microvolt_per_K": {"a": {"300 K": [-752, -554, -356, -163], "600 K": [-797, -599, -400, -199], "900 K": [-822, -624, -425, -224]}, "b": {"300 K": [-713, -515, -321, -151], "600 K": [-823, -625, -427, -236], "900 K": [-861, -663, -465, -267]}, "c": {"300 K": [null, null, null, null], "600 K": [null, null, null, null], "900 K": [null, null, null, null]}}, "conductivity_over_relaxation_time_1e18_per_ohm_m_s": {"300 K": [0.0035, 0.035, 0.34, 2.9], "600 K": [0.0019, 0.019, 0.19, 1.7], "900 K": [0.0012, 0.012, 0.12, 1.1]}, "conductivity_over_relaxation_time_by_axis_1e18_per_ohm_m_s": {"a": {"300 K": [0.0062, 0.062, 0.62, 5.6], "600 K": [0.0035, 0.035, 0.34, 3.1], "900 K": [0.0021, 0.021, 0.21, 1.9]}, "b": {"300 K": [0.0018, 0.018, 0.17, 1.3], "600 K": [0.00095, 0.0095, 0.094, 0.86], "900 K": [0.00068, 0.0068, 0.067, 0.64]}, "c": {"300 K": [null, null, null, null], "600 K": [null, null, null, null], "900 K": [null, null, null, null]}}, "fermi_level_above_the_conduction_band_bottom_eV": {"300 K": [-0.16, -0.1, -0.04, 0.03], "600 K": [-0.39, -0.27, -0.15, -0.02], "900 K": [-0.64, -0.46, -0.28, -0.1]}, "conductivity_mass_in_electron_masses": {"300 K": [8.1, 8.1, 8.3, 9.6], "600 K": [15, 15, 15, 17], "900 K": [24, 24, 24, 26]}, "seebeck_mass_in_electron_masses": {"300 K": [6.7, 6.7, 6.7, 6.5], "600 K": [5.5, 5.5, 5.4, 5.1], "900 K": [4.6, 4.6, 4.6, 4.4]}, "highest_power_factor_over_relaxation_time_1e10_W_per_m_K2_s": {"300 K": 7.4, "600 K": 7.2, "900 K": 6.1}, "doping_at_that_power_factor_per_cm3": {"300 K": 8e+20, "600 K": 1e+21, "900 K": 1e+21}, "seebeck_coefficient_at_that_power_factor_microvolt_per_K": {"300 K": -178, "600 K": -207, "900 K": -236}, "gap_of_these_bands_eV": 4.6}, "ground_state": {"method": "r²SCAN", "program": "dft", "energy_above_hull_meV_per_atom": 0, "magnetic_order": "none"}, "notes_on_the_results": {"notes": ["The electrons are so heavy that they may hop rather than move in bands, which the calculation assumes.", "The bands are r²SCAN's, corrected by a fit to HSE06's own levels at 27 k-points. Near the edges the fit misses a point that is left out of it by about 2 meV, on average.", "The bands have a gap of 4.60 eV, against a gap of 3.42 eV in r²SCAN with spin–orbit coupling.", "Within 0.3 eV of their bottom, the conduction bands have minima at Γ (one valley), at the zone-boundary point k = (0, 0.5, 0.5) (one valley, 0.04 eV higher), at the zone-boundary point k = (0, 0.5, 0) (one valley, shared by 2 bands, 0.11 eV higher), at a point near k = (0.15, 0.28, 0) (2 valleys, 0.18 eV higher) and further off at other points. Here k is in the reciprocal axes of the conventional cell. Valleys with a barrier of under 15 meV between them count as one. Where two bands cross, the interpolation can make the crossing look like a valley.", "The sums count the calculated bands' states within 1.2 eV of the band edges, with BoltzTraP2's limit on the Fermi function's argument (fd._FD_XMAX) set to 60. For the second set, our script finds the mean squared velocity at each energy in bins of 0.005 meV, on up to eight randomly shifted k-meshes.", "BoltzTraP2 interpolated the bands from 84 k-points that symmetry leaves distinct, and misses further points near the edges by about 3 meV. The crystal's lattice planes lie up to 10.7 Å apart, so each k-point near a band edge was put on a line of 12 across the zone, at right angles to those planes. As a check, the sums were repeated with lines of half as many, and with a Fourier series that is smoother from one line to the next, each time with other random shifts. That changes the given tables of Seebeck coefficients and conductivities by 3% or less, with a coefficient's size taken as at least 86 μV/K and at most 500. Any that it changes by over 5%, or doesn't give, is null, as is an axis's coefficient wherever its conductivity is. So is any mass or power factor that rests on one, or itself changes by over 10%, or whose best doping isn't settled.", "The highest power factor is sought among the dopings of 10¹⁷ to 10²¹ per cm³ that give the coefficient the carriers' own sign, and leave the Fermi level within 0.5 eV of the gap. At 600 and 900 K it is still rising at one of those limits."]}, "run_times": {"this_property": ["r²SCAN+SOC single point with band energies, 3 runs (28 atoms, 24 k-points): from 22 s (bands at 5 k-points) to 29 s (bands at 24 k-points) on 16 vCPUs, summing to 75 s.", "Gaussian-process model of a hybrid's correction to the bands, 3 runs: 1 to 2 s each on 4 vCPUs (Intel Xeon), summing to 4 s.", "HSE06+SOC single point with band energies, 3 runs (28 atoms, 8 k-points, light settings): from 87 s (bands at 4 k-points) to 2.4 min (bands at 9 k-points) on 32 vCPUs (AMD EPYC), summing to 5.7 min.", "r²SCAN+SOC single point with band energies (28 atoms, 24 k-points, bands at 66 k-points): 1.9 min on 16 vCPUs (Intel Xeon).", "BoltzTraP2, band interpolation and Boltzmann transport, 3 runs (28 atoms, 22 bands): from 11 s (84 irreducible k-points) to 14 s (47 irreducible k-points) on 4 vCPUs (AMD EPYC), summing to 39 s.", "BoltzTraP2, band interpolation and search for valleys (28 atoms, 22 bands, 24 irreducible k-points): 2 s on 4 vCPUs (AMD EPYC).", "Together these used 3.9 vCPU-hours."]}}